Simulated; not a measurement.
{"formula": "Zr3SnO4F6", "space_group": "Fm-3m", "property": "band gap under pressure", "method": {"name": "r²SCAN, from cells of slightly less and more volume with the shape and atoms relaxed, at 0 K", "program": "dft", "known_error": "In our tests of r²SCAN on nine mostly stiff crystals without moments, the gap's dE/d ln V was on average 1.0 eV from the measured one and its dE/dP 7 meV per GPa, though a soft crystal's error per GPa can be many times that."}, "notes": ["The slopes leave out spin–orbit coupling, which can change them.", "The remaining notes are on the crystal's structure and ground state.", "The gap in r²SCAN is typically 20 to 30% too narrow, by our tests."], "caution": "Some of these results are doubtful; see the notes after them.", "structure": {"cell": {"a": 10.917}, "sites": [["Zr", "24e", 0.2764, 0, 0], ["Sn", "8c", 0.25, 0.25, 0.25], ["O", "32f", 0.3831, 0.3831, 0.3831], ["F", "48h", 0, 0.1639, 0.1639]], "relaxed_in": "r²SCAN", "starting_structure": "a guess, made by putting other elements into another crystal's structure, and relaxing or resizing it with learned potentials"}, "values": {"gap_slope_with_pressure_meV_per_GPa": -29.4, "gap_slope_with_log_volume_eV": 5.11, "least_direct_gap_slope_with_log_volume_eV": 5.04, "hydrostatic_bulk_modulus_GPa": 174}, "ground_state": {"method": "r²SCAN", "program": "dft", "energy_above_hull_meV_per_atom": 0, "band_gap_eV": 2.56, "band_gap_with_spin_orbit_eV": 2.54, "magnetic_order": "none"}, "notes_on_the_results": {"notes": ["With 2% less and more volume (steps of 0.02 in ln V), and the shape and atoms relaxed, the pressure changes by +3.62 and −3.32 GPa, which is a bulk modulus of 174 GPa.", "The r²SCAN gap changes by −108 meV when squeezed and by +96 meV when stretched, so dE/d ln V is 5.11 eV and dE/dP is −29.4 meV per GPa.", "The least direct gap changes by −107 meV when squeezed and by +95 meV when stretched, so its dE/d ln V is 5.04 eV and its dE/dP is −29.1 meV per GPa.", "Its elastic constants didn't settle whether the structure is mechanically stable, and these results are for it with its symmetry kept."]}, "run_times": {"this_property": ["r²SCAN relaxation in a fixed cell, 3 runs (28 atoms, 5×5×5 k-mesh): from 7 s (1 step) to 15 s (4 steps) on 16 vCPUs (AMD EPYC), summing to 36 s.", "r²SCAN single point with band energies, 3 runs (28 atoms, 3×3×3 k-mesh, bands at 9 k-points): 10 to 12 s each on 4 vCPUs (AMD EPYC), summing to 33 s.", "Together these used 12 vCPU-minutes."]}}